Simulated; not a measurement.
{"formula": "AuCl", "space_group": "P4_2/ncm", "property": "Mössbauer parameters", "of": {"nucleus": "197Au"}, "method": {"name": "r²SCAN+rVV10", "program": "dft", "known_error": "Those of linear gold(I) were 11 to 38% too small, and those of square-planar gold(III) up to 1.9 mm/s off, most of all where the measured one is near zero."}, "notes": ["Spin–orbit coupling is left out, which can move the gradients at and beside Au. In our tests it moved some heavy elements' by next to nothing, and Bi's in Bi₂Se₃ by over half.", "The remaining notes are on the crystal's structure and ground state.", "In our tests on compounds of Rh, Ir, Pd, Pt or Au with oxygen or a halogen, the gap in r²SCAN+rVV10 was typically 30 to 50% narrower than HSE06's, which may itself be too wide."], "values": {"sites": {"Au": {"isomer_shift_mm_per_s": null, "quadrupole_splitting_mm_per_s": -2.9, "Vzz_1e21_V_per_m2": -26.6, "asymmetry": 0.4, "Vzz_axis": "towards a neighbouring Cl"}}}, "structure": {"origin_choice": 2, "cell": {"a": 4.225, "c": 10.873}, "sites": [["Au", "4c", 0, 0, 0.5], ["Cl", "4e", 0.25, 0.25, 0.1649]], "relaxed_in": "r²SCAN+rVV10", "starting_structure": "a calculated one from the Alexandria database"}, "ground_state": {"method": "r²SCAN+rVV10", "program": "dft", "energy_above_hull_meV_per_atom": 18, "magnetic_order": "none"}, "notes_on_the_results": {"notes": ["The parameters are for atoms at rest. Velocities are for the γ ray of 77.3 keV. The splitting has the sign of eQVzz, for the ground level's tabulated quadrupole moment Q of +547 mb (Stone, IAEA, INDC(NDS)-0833, 2021).", "At Au the isomer shift comes out as −0.82 mm/s.", "By Löwdin's projections in the DFT code, Au's d orbitals hold 9.71 electrons, and dxy + dx²−y² − (dxz + dyz)/2 − dz² is +0.23, with z along the axis of Vzz. These counts move charge from anions to cations, so they compare only between sites with like neighbours, and to about 0.03 electron. A positive imbalance makes Vzz more positive, but uneven p orbitals, which aren't counted, often outweigh it.", "The isomer shift is against a source in Pt, from the density at the nucleus by a straight line that is fitted to the measured shifts of 12 sites. It misses those by nearly a fifth of their range, so the shift isn't given as a value.", "The remaining notes are on the crystal's structure and ground state.", "Another structure of this formula, one from the Materials Project in space group I4_1/amd, lies 9 meV per atom below the crystal."]}, "run_times": {"this_property": ["r²SCAN+rVV10 single point with electric field gradients (8 atoms, 196 k-points): 15 s on 4 vCPUs (Intel Xeon).", "r²SCAN+rVV10 single point (8 atoms, 196 k-points): 16 s on 4 vCPUs (Intel Xeon).", "Together these used 2.1 vCPU-minutes."]}}